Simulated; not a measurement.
{"material": "amorphous SiO₂/largely crystalline HfO₂ with an oxide layer of 75% Pm and 25% Mg", "family": "dipole layers between amorphous silica and largely crystalline hafnia", "design": {"dopant": "Pm", "codopant": "Mg", "share": 25}, "added_cations_1e14_per_cm2": {"Mg": 1.81, "Pm": 5.44}, "method": "Learned potentials made this structure. NEP89 quenched the two films, and PET-MAD relaxed them, and then, with every mass set to 25 u, melted the middle of the stack at 5000 K, held it at 3200 K for 4.5 ps, cooled it to 1400 K in 9 ps and then to 100 K, and relaxed it. r²SCAN in our DFT code at 500 eV (PAW, Γ point, dipole correction) then relaxed it for up to 12 steps, towards 0.12 eV/Å. Atoms tagged 0 stayed where the potentials put them, and those tagged 2 moved as one body. The undoped stacks' and crystalline oxides' values were calculated beforehand in our DFT code, with the same PAW files. A threshold shift is the vacuum step of a blank, which is the same stack with a layer of HfO₂, less this stack's. The learned potential is poor for open 4f shells, so it melted La in place of Pm, and only the DFT relaxation tells the two apart. There Pm is trivalent, with its 4f electrons held in the core, so their levels are left out of the gap.", "check_against_measurements": "This method missed its check: for six elements, differences between mean shifts were 0.32 V off, where 0.25 was allowed and predicting no change gives 0.44. That supports a large change's direction, and not its size. The other quantities are unchecked. No measured shift was compared for Pm.", "limits": "There is no silicon channel, gate metal or fixed charge, and the layer was put at the interface by hand. The potentials have no explicit long-range electrostatics. PET-MAD's energies favour large dipoles more than r²SCAN's do, so it probably exaggerates differences between layers. The slab's free faces can set its gap. The melt's height is fixed by an assumed volume for each oxide, which the added thickness mostly repeats.", "note": "This is one small glass. Its step scatters from glass to glass by 0.6 to 1.2 V, depending on the layer, so only the mean of many is a prediction. A state's shares are as our DFT code divides it among the atoms, and another division would give other shares.", "caution": "Some of these results are doubtful; see the notes after them.", "zero_of_the_shifts": "The blank only adds HfO₂ to HfO₂, which should shift nothing, yet its vacuum step lies 0.26 ± 0.05 V from that of the stack with no layer, for an unknown cause. So the zero of these shifts is unsure by about that much, and those from the blank were mostly more negative than the measured ones.", "threshold_shift_of_all_cells_V": {"mean": -0.619, "standard_error": 0.078, "cells": 128, "mean_from_the_stack_with_no_layer": -0.355}, "r2SCAN": {"vacuum_step_hafnia_less_silica_eV": -0.293, "slab_gap_eV": 4.359, "highest_filled_state_shares": {"Si": 0.0, "O": 0.95, "Hf": 0.04, "Pm": 0.0, "Mg": 0.0}, "lowest_empty_state_shares": {"Si": 0.11, "O": 0.63, "Hf": 0.02, "Pm": 0.18, "Mg": 0.06}, "threshold_shift_V": -1.849, "largest_force_left_eV_per_angstrom": 0.655, "dopants": {"Mg": {"effective_coordination_number": 4.13, "oxygen_bond_angstrom": 2.008, "share_of_its_oxygens_on_Si": 0.67, "share_of_its_oxygens_on_Hf": 0.33}, "Pm": {"effective_coordination_number": 5.06, "oxygen_bond_angstrom": 2.353, "share_of_its_oxygens_on_Si": 0.58, "share_of_its_oxygens_on_Hf": 0.46}}, "Si_O_Si_bridges": 41, "oxygens_on_one_Si": 14, "O_O_bonds": 0}, "structure_from_the_learned_potentials": {"cell_angstrom": [10.5, 10.5, 29.0], "elements": "Si Si O O O Si O Si Si O O Si O O Si O O O O O O Si O O Si Si Si Si O O O Si O O O O Si O Si O O O O O Si O O O Si O O Si O Si O O Si O O O Si O Si O O O O O Si O Si O Hf O Hf O O O O O O O O O Hf Hf Hf Hf O O O O O O O Hf Hf Hf O O O O O Hf Hf O O O O Hf O Hf O O O Hf O Hf Hf O Hf O O Hf O O O O Hf Hf Hf O Hf O O O O O Hf O Hf O O O O O Pm O O Pm O O Mg O Mg O O Pm O O Pm Pm Pm", "tags": "1101001110111000010010110100001001100010000000110111110001011111001110111111111111212121212221121122212222212222121221221212122121211121211112221111111111111111111", "positions_angstrom": [[8.526, 6.777, 12.179], [5.655, 7.48, 9.409], [6.332, 1.3, 5.132], [7.069, 9.85, 13.728], [5.314, 8.679, 8.339], [4.929, 1.329, 5.985], [6.729, 1.865, 12.858], [8.647, 4.377, 10.388], [1.995, 8.846, 14.79], [9.841, 3.925, 6.859], [8.364, 3.276, 11.479], [1.618, 0.981, 13.277], [1.669, 3.331, 11.34], [1.359, 10.039, 5.378], [8.41, 9.022, 7.326], [3.289, 8.158, 5.558], [5.456, 6.79, 6.355], [7.911, 5.7, 11.052], [3.045, 9.826, 7.571], [9.927, 9.384, 6.897], [4.435, 6.542, 9.958], [8.284, 3.799, 7.32], [2.773, 3.442, 16.394], [0.543, 8.375, 14.254], [10.483, 0.13, 6.023], [0.021, 6.798, 14.398], [7.74, 1.018, 5.906], [6.879, 6.454, 7.049], [4.402, 2.863, 6.065], [0.426, 1.409, 6.894], [2.272, 8.573, 16.342], [3.821, 6.833, 6.338], [3.861, 0.31, 5.295], [9.896, 6.372, 12.916], [7.465, 10.477, 11.157], [8.003, 7.577, 6.721], [0.567, 2.962, 7.285], [3.082, 6.84, 7.816], [1.024, 4.047, 10.04], [7.867, 2.301, 6.892], [8.279, 9.181, 8.918], [9.19, 0.723, 5.152], [6.716, 6.516, 8.669], [3.444, 5.372, 5.711], [4.472, 10.071, 8.344], [1.948, 3.514, 6.71], [2.31, 0.228, 11.974], [4.069, 10.406, 9.871], [2.856, 9.693, 5.941], [7.295, 6.708, 13.231], [10.182, 4.859, 10.341], [3.379, 5.767, 8.972], [6.361, 8.222, 10.649], [7.487, 2.856, 15.848], [8.104, 3.951, 8.912], [0.556, 2.949, 8.903], [3.469, 4.04, 6.661], [2.614, 2.286, 13.505], [7.447, 10.14, 6.688], [4.123, 10.251, 17.943], [6.602, 0.328, 12.533], [4.984, 10.387, 12.302], [3.072, 3.158, 12.165], [2.065, 5.24, 9.686], [3.98, 4.497, 8.166], [5.157, 0.792, 7.519], [3.987, 2.115, 11.27], [0.067, 1.387, 13.442], [3.808, 0.51, 11.336], [7.414, 4.981, 6.624], [7.797, 9.049, 10.473], [8.807, 8.172, 11.372], [7.68, 6.412, 19.75], [5.787, 10.406, 19.931], [7.547, 0.982, 19.756], [0.625, 4.882, 18.163], [4.271, 2.386, 18.234], [9.323, 6.732, 15.466], [9.38, 10.466, 19.778], [1.991, 0.048, 14.616], [5.793, 2.474, 20.251], [0.734, 10.286, 18.045], [2.374, 9.462, 23.86], [5.882, 7.771, 20.072], [2.372, 2.778, 22.334], [2.343, 3.751, 18.454], [5.871, 8.027, 22.34], [9.374, 9.039, 18.293], [4.122, 6.624, 21.854], [3.197, 8.163, 13.991], [9.373, 9.458, 23.865], [7.622, 9.146, 22.047], [2.371, 1.402, 23.807], [9.318, 7.77, 20.181], [6.145, 3.65, 16.452], [4.124, 0.113, 23.432], [2.362, 8.938, 18.387], [9.379, 3.707, 18.539], [2.372, 6.652, 23.81], [0.622, 9.146, 22.044], [0.625, 6.625, 21.853], [2.376, 5.235, 19.925], [0.622, 3.896, 22.042], [5.872, 2.779, 22.334], [7.623, 0.112, 23.433], [2.37, 4.211, 23.861], [7.62, 6.626, 21.854], [2.374, 2.485, 20.119], [4.121, 1.375, 21.85], [7.623, 5.362, 23.433], [0.625, 1.374, 21.849], [9.372, 2.778, 22.334], [7.665, 4.996, 18.146], [5.874, 4.207, 23.863], [6.097, 8.586, 16.154], [4.122, 5.362, 23.435], [7.624, 1.374, 21.85], [5.8, 8.958, 18.306], [0.623, 5.362, 23.432], [9.373, 6.649, 23.807], [0.66, 1.068, 19.744], [4.123, 3.896, 22.046], [2.402, 7.753, 20.143], [9.372, 8.028, 22.338], [2.401, 10.423, 19.908], [4.125, 9.148, 22.043], [9.372, 1.398, 23.803], [5.902, 5.252, 19.998], [2.373, 8.028, 22.337], [4.126, 1.028, 19.75], [0.623, 0.113, 23.43], [4.075, 7.619, 18.131], [4.117, 6.358, 19.73], [9.374, 5.22, 19.973], [5.872, 9.456, 23.868], [0.563, 7.753, 18.277], [9.373, 4.209, 23.861], [0.624, 2.369, 18.161], [5.917, 3.776, 18.629], [7.563, 2.491, 18.498], [0.604, 6.351, 19.721], [5.873, 1.396, 23.802], [7.623, 3.896, 22.044], [5.87, 6.647, 23.809], [9.284, 9.824, 16.367], [9.491, 2.496, 20.191], [7.299, 6.264, 16.088], [7.456, 10.17, 18.122], [5.241, 5.95, 14.75], [0.079, 1.087, 16.169], [3.988, 4.377, 12.56], [7.828, 3.61, 14.42], [8.767, 2.316, 13.046], [4.138, 4.949, 18.147], [7.431, 10.02, 15.766], [6.865, 1.373, 15.722], [7.704, 7.639, 18.108], [4.314, 1.869, 16.058], [8.999, 2.93, 16.521], [1.299, 5.906, 14.769], [6.295, 4.383, 12.812], [5.415, 8.119, 13.789], [3.222, 5.894, 15.852]]}, "structure_after_r2SCAN": {"cell_angstrom": [10.5, 10.5, 29.0], "elements": "Si Si O O O Si O Si Si O O Si O O Si O O O O O O Si O O Si Si Si Si O O O Si O O O O Si O Si O O O O O Si O O O Si O O Si O Si O O Si O O O Si O Si O O O O O Si O Si O Hf O Hf O O O O O O O O O Hf Hf Hf Hf O O O O O O O Hf Hf Hf O O O O O Hf Hf O O O O Hf O Hf O O O Hf O Hf Hf O Hf O O Hf O O O O Hf Hf Hf O Hf O O O O O Hf O Hf O O O O O Pm O O Pm O O Mg O Mg O O Pm O O Pm Pm Pm", "tags": "1101001110111000010010110100001001100010000000110111110001011111001110111111111111212121212221121122212222212222121221221212122121211121211112221111111111111111111", "positions_angstrom": [[8.532, 6.733, 12.117], [5.652, 7.477, 9.41], [6.332, 1.3, 5.132], [7.012, 9.714, 13.56], [5.314, 8.679, 8.339], [4.929, 1.329, 5.985], [6.764, 1.836, 12.785], [8.648, 4.395, 10.372], [2.08, 8.626, 14.506], [9.841, 3.925, 6.859], [8.425, 3.308, 11.48], [1.552, 0.823, 13.176], [1.607, 3.391, 11.374], [1.359, 10.039, 5.378], [8.41, 9.022, 7.326], [3.289, 8.158, 5.558], [5.456, 6.79, 6.355], [7.852, 5.695, 10.99], [3.045, 9.826, 7.571], [9.927, 9.384, 6.897], [4.438, 6.525, 9.954], [8.284, 3.799, 7.32], [2.69, 2.978, 16.093], [0.61, 8.12, 14.068], [10.483, 0.13, 6.023], [0.097, 6.549, 14.229], [7.74, 1.018, 5.906], [6.879, 6.454, 7.049], [4.402, 2.863, 6.065], [0.426, 1.409, 6.894], [2.427, 8.285, 16.02], [3.821, 6.833, 6.338], [3.861, 0.31, 5.295], [9.906, 6.212, 12.75], [7.416, 10.484, 11.072], [8.003, 7.577, 6.721], [0.567, 2.962, 7.285], [3.082, 6.84, 7.816], [0.998, 4.072, 10.037], [7.867, 2.301, 6.892], [8.279, 9.181, 8.918], [9.19, 0.723, 5.152], [6.716, 6.516, 8.669], [3.444, 5.372, 5.711], [4.472, 10.071, 8.344], [1.948, 3.514, 6.71], [2.237, 0.167, 11.83], [4.078, 10.409, 9.852], [2.856, 9.693, 5.941], [7.336, 6.644, 13.201], [10.165, 4.92, 10.247], [3.376, 5.766, 8.972], [6.352, 8.196, 10.662], [7.285, 2.588, 15.634], [8.104, 3.951, 8.912], [0.556, 2.949, 8.903], [3.469, 4.04, 6.661], [2.527, 2.121, 13.444], [7.447, 10.14, 6.688], [4.136, 10.066, 17.537], [6.56, 0.302, 12.465], [4.925, 10.442, 12.292], [2.987, 3.086, 12.194], [2.067, 5.236, 9.68], [3.98, 4.497, 8.166], [5.157, 0.792, 7.519], [3.888, 2.13, 11.21], [0.003, 1.228, 13.377], [3.76, 0.51, 11.298], [7.414, 4.981, 6.624], [7.781, 9.039, 10.468], [8.8, 8.155, 11.352], [7.624, 6.087, 19.404], [5.741, 10.07, 19.614], [7.504, 0.689, 19.409], [0.549, 4.56, 17.839], [4.158, 2.149, 18.015], [9.433, 6.441, 15.326], [9.342, 10.127, 19.414], [1.934, -0.137, 14.488], [5.755, 2.128, 19.919], [0.731, 9.98, 17.687], [2.317, 9.08, 23.523], [5.886, 7.432, 19.773], [2.315, 2.396, 21.998], [2.273, 3.421, 18.13], [5.814, 7.645, 22.003], [9.367, 8.728, 17.926], [4.065, 6.242, 21.517], [3.253, 8.24, 13.512], [9.316, 9.076, 23.528], [7.565, 8.764, 21.711], [2.314, 1.02, 23.47], [9.28, 7.403, 19.83], [5.899, 3.339, 16.187], [4.067, -0.269, 23.095], [2.319, 8.605, 18.039], [9.308, 3.385, 18.205], [2.316, 6.271, 23.473], [0.565, 8.764, 21.708], [0.568, 6.243, 21.516], [2.324, 4.882, 19.602], [0.565, 3.514, 21.705], [5.815, 2.397, 21.998], [7.566, -0.27, 23.096], [2.313, 3.829, 23.524], [7.564, 6.244, 21.517], [2.278, 2.135, 19.794], [4.064, 0.993, 21.514], [7.566, 4.98, 23.096], [0.568, 0.992, 21.512], [9.316, 2.396, 21.997], [7.603, 4.711, 17.739], [5.817, 3.825, 23.527], [6.099, 8.319, 15.872], [4.065, 4.98, 23.098], [7.567, 0.992, 21.513], [5.792, 8.657, 18.034], [0.566, 4.98, 23.095], [9.316, 6.267, 23.47], [0.62, 0.724, 19.404], [4.066, 3.514, 21.71], [2.323, 7.388, 19.808], [9.316, 7.646, 22.002], [2.378, 10.072, 19.56], [4.069, 8.766, 21.706], [9.316, 1.016, 23.466], [5.82, 4.933, 19.642], [2.317, 7.647, 22.0], [4.081, 0.695, 19.438], [0.566, -0.269, 23.094], [4.083, 7.43, 17.916], [4.037, 6.047, 19.389], [9.293, 4.857, 19.634], [5.815, 9.074, 23.532], [0.54, 7.45, 17.94], [9.316, 3.827, 23.525], [0.525, 2.053, 17.832], [5.806, 3.472, 18.303], [7.461, 2.223, 18.147], [0.544, 6.012, 19.377], [5.817, 1.014, 23.465], [7.566, 3.514, 21.708], [5.813, 6.266, 23.473], [9.251, 9.563, 16.053], [9.391, 2.138, 19.838], [7.361, 6.073, 15.803], [7.402, 9.928, 17.77], [5.357, 5.756, 14.493], [0.042, 0.815, 15.907], [3.926, 4.214, 12.8], [7.66, 3.611, 14.371], [8.776, 2.307, 13.022], [4.01, 4.715, 17.733], [7.391, 9.827, 15.577], [6.601, 1.118, 15.47], [7.652, 7.369, 17.784], [4.242, 1.276, 15.959], [8.866, 2.448, 16.147], [1.381, 5.633, 14.481], [6.286, 4.369, 12.764], [5.431, 7.988, 13.712], [3.322, 5.083, 15.299]]}, "notes_on_the_results": {"known_limit": "Where our DFT code holds a lanthanide's 4f shell in the core, it uses pslibrary's PAW files with an added f projector. That projector was set by agreement with VASP, so a repeat in VASP isn't wholly independent. "}, "run_times": ["melt and quench of 2 cells with the learned potential PET-MAD, 64 runs (163 atoms): 2,687 to 6,973 s each on 4 vCPUs (AMD EPYC, Intel Xeon).", "r²SCAN relaxation in our DFT code, 128 runs (163 atoms): 160 to 1,145 s each on 16 vCPUs (AMD EPYC, Intel Xeon).", "HSE06 single point in our DFT code, 4 runs (163 atoms): 549 to 961 s each on 16 vCPUs (AMD EPYC, Intel Xeon)."]}